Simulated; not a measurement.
{"formula": "GdAlO3", "space_group": "Pnma", "property": "the elastic constants, and the bulk, shear and Young's moduli, in a hybrid", "method": {"name": "small strains in a hybrid, starting from the crystal as relaxed in HSEsol", "program": "dft", "run_in": "HSEsol", "as_run": ["The DFT code strained the relaxed crystal in HSEsol. Its stresses aren't corrected for its coarse k-mesh, since r²SCAN may not hold this insulator's state."], "in_general": "The crystal is strained slightly along each independent direction, in the hybrid that relaxed it and its own magnetic order. Each cell's atoms are relaxed on a coarse k-mesh, and r²SCAN's change of stress on a fine one corrects for that, except in a magnetic or correlated insulator, or where a strain nearly closes r²SCAN's gap. The moduli are Hill's means at 0 K. The DFT code relaxes the crystal and each strained cell's atoms, and gives the stresses. Our own scripts combine them and fit the constants."}, "caution": "Some of these results are doubtful; see the notes after them.", "structure": {"cell": {"a": 5.274, "b": 7.383, "c": 5.202}, "sites": [["Gd", "4c", 0.0417, 0.25, 0.4905], ["Al", "4a", 0, 0, 0], ["O", "4c", 0.4841, 0.25, 0.5748], ["O", "8d", 0.2138, 0.5398, 0.7142]], "relaxed_in": "HSEsol", "starting_structure": "a measured one from the Crystallography Open Database"}, "values": {"bulk_modulus_in_GPa": 212, "shear_modulus_in_GPa": 127, "Young's_modulus_in_GPa": 318}, "notes_on_the_results": {"notes": ["The DFT code strained the relaxed crystal in HSEsol. Its stresses aren't corrected for its coarse k-mesh, since r²SCAN may not hold this insulator's state.", "Elastic constants in GPa (atoms relaxed under strains of about 1%, x along a and y in the plane of a and b): C₁₁ = 312, C₁₂ = 130, C₁₃ = 132, C₂₂ = 366, C₂₃ = 158, C₃₃ = 408, C₄₄ = 152, C₅₅ = 109, C₆₆ = 165.", "A polycrystal, by Hill's mean: bulk modulus 212 GPa, shear modulus 127 GPa, Young's modulus 318 GPa, Poisson's ratio 0.25."]}, "run_times": {"this_calculation": ["HSEsol relaxation in a fixed cell for the elastic constants, 7 runs (20 atoms, 3×3×3 k-mesh, spin-polarised): from 4.7 min to 12 min (both of those: 5 steps) on 16 vCPUs, summing to 56 min."]}}